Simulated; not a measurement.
{"formula": "CuMg2GaS4", "space_group": "I-42m", "property": "point defect", "of": {"defect": "Zn on Ga's site"}, "method": {"name": "HSE06 supercell at one k-point, with the atoms held where r²SCAN left them after a search in PBEsol, and corrected for its size", "program": "VASP 6.6.1, with our DFT code for the band gap and the permittivities, and pydefect 0.10.1 for the correction", "known_error": "Only two deep acceptors' levels were checked, which were 0.06 and 0.13 eV deeper than measured; it binds localised holes less deeply than our study in r²SCAN, by up to 2 eV in the widest gaps."}, "notes": ["Charges from +1 to −1 were calculated, in a supercell of 48 atoms whose images lie 10.3 Å apart. There, at one mean-value k-point, away from Γ, VASP relaxed nine defect structures with PBEsol, and then, with r²SCAN, the best at each charge that the defect held. A relaxation stops, often at its first step in the second functional, once it is predicted to gain under 4 meV more in the first or 8 meV in the second, and that gain is counted. One that runs out of steps may have up to 50 meV left. The size correction (after Kumagai and Oba) uses a static permittivity of 7.5 to 7.7 by axis.", "Only the nearest neighbours are listed, so longer bonds may be left out.", "The remaining notes are on the crystal's structure and ground state.", "r²SCAN puts Cu's and Ag's filled d levels too high, so such a compound's gap is typically 0.6 to 1.1 eV too narrow, and can close."], "caution": "Some of these results are doubtful; see the notes after them.", "structure": {"cell": {"a": 5.494, "c": 10.919}, "sites": [["Cu", "2a", 0, 0, 0], ["Mg", "4d", 0, 0.5, 0.25], ["Ga", "2b", 0, 0, 0.5], ["S", "8i", 0.2464, 0.2464, 0.384]], "relaxed_in": "r²SCAN", "starting_structure": "a calculated one, made by putting other elements into a structure from the Materials Project or the Crystallography Open Database and relaxing it with the learned potential PET-OMat"}, "values": {"host_band_gap_eV": 2.96, "stable_charges": [0, -1], "further_charges_may_be_stable": true, "transition_levels": [{"charges": "0/-1", "above_valence_band_eV": 0.52, "below_conduction_band_eV": 2.44}]}, "ground_state": {"method": "r²SCAN", "program": "our DFT code", "energy_above_hull_meV_per_atom": 38, "magnetic_order": "none"}, "notes_on_the_results": {"notes": ["VASP then ran HSE06 on two of the defect's structures and on the perfect cell, with the atoms held. Those are the states that were stable in r²SCAN or might become so, and the hybrid hasn't tested any other charge. The valence-band top is the perfect cell's highest level, moved by r²SCAN's step from its k-point to the true top, and the gap of 3.0 eV is HSE06's by our DFT code.", "As the Fermi level rises through the gap, the defect's charge goes from 0 to −1. (0/−1) lies 0.52 eV above the valence-band top and 2.44 eV below the conduction-band bottom. No positive state was found to be stable in the gap (but no starting structure put a second hole into the first one's distortion).", "Counting from the valence-band top, the study from r²SCAN's energies, in the same gap, has (0/−1) at 0.71 eV. That study's energy at a charge of 0 isn't plain r²SCAN's, whose self-interaction tends to spread a carrier. The trapped hole's energy is taken from its orbital, as calculated in the same structure without that carrier.", "At a charge of −1, it has 4 S at 2.34 Å, where Ga had 4 S at 2.30 Å. At a charge of 0, with one unpaired electron and 57% of the atoms' spin on two Cu, it has 4 S at 2.32 to 2.37 Å, where Ga had 4 S at 2.30 Å.", "With self-interaction taken out, the study in r²SCAN traps a hole 0.71 eV from the valence-band top, at a charge of 0. Methods can differ by half an eV or more on such a carrier, even on one structure.", "HSE06 often makes so wide a gap too narrow, by a few tenths of an eV or, in the widest, by over 2 eV, so levels may lie further from one edge or both than is given, and one just inside the true gap may be missed."]}, "run_times": {"this_property": ["Our DFT code, r²SCAN single point (8 atoms, 75 k-points): 9 s on 4 vCPUs (Intel Xeon Platinum 8124M).", "Our DFT code, HSE06 single point with band energies (8 atoms, 75 k-points, bands at 2 k-points): 36 s on 16 vCPUs (AMD EPYC).", "Our DFT code, r²SCAN single point with band energies (8 atoms, 147 k-points, bands at 4 k-points): 6 s on 4 vCPUs (Intel Xeon 6975P-C).", "Our DFT code, r²SCAN DFPT Γ-point phonons, permittivity and Born charges with their ground state (8 atoms, 5×5×5 k-mesh, further k-points of its own for the field's response): 28 s on 16 vCPUs (AMD EPYC).", "pydefect, finite-size charge corrections, 17 runs: 2 to 3 s each on 4 vCPUs, summing to 38 s.", "Its runs, timed or not, include those on the perfect crystal, and the semilocal search for the defect's structures."]}}